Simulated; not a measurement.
{"formula": "Sc2Ni4Al3", "space_group": "Cmce", "property": "plasma frequency and Fermi velocity", "method": {"name": "r²SCAN", "program": "The DFT code and BoltzTraP2 26.3.1", "known_error": "In our tests on 28 metals, its plasma frequencies missed the measured ones by 13% in the median and were mostly too high, most of all in the magnets Fe and FeSn, at 1.7 and 2.6 times the measured."}, "notes": ["BoltzTraP2 interpolated the bands from 2520 irreducible k-points. The sums over the Fermi surface are at 300 K, without spin–orbit coupling. The plasma frequency is Drude's, unscreened. All electrons are taken to have one mean free path λ, which isn't calculated. Correlations that make electrons heavier are left out."], "structure": {"cell": {"a": 5.24, "b": 14.736, "c": 6.68}, "sites": [["Sc", "8f", 0, 0.1019, 0.4121], ["Ni", "8e", 0.25, 0.4281, 0.25], ["Ni", "8f", 0, 0.1678, 0.0157], ["Al", "4a", 0, 0, 0], ["Al", "8e", 0.25, 0.263, 0.25]], "relaxed_in": "r²SCAN", "starting_structure": "a calculated one from the Alexandria database"}, "values": {"plasma_frequency_eV": 3.52, "rms_fermi_velocity_1e5_m_per_s": 3.52, "resistivity_times_mean_free_path_1e-16_ohm_m2": 14.8, "lowest_plasma_frequency_eV": 2.95, "highest_plasma_frequency_eV": 4.14, "resistivity_times_mean_free_path_along_best_axis_1e-16_ohm_m2": 11.2, "resistivity_times_mean_free_path_along_worst_axis_1e-16_ohm_m2": 19.6}, "ground_state": {"method": "r²SCAN", "program": "dft", "energy_above_hull_meV_per_atom": 53, "magnetic_order": "none"}, "notes_on_the_results": {"notes": ["The plasma frequency is 4.14 eV along b, 3.37 along c and 2.95 along a, with a root mean square of 3.52. On their own k-mesh, these sums have 0.55 states per eV and atom at the Fermi level.", "The resistivity times λ is 11.2 × 10⁻¹⁶ Ω m² along b, 15.9 along c and 19.6 along a, with a harmonic mean of 14.8."]}, "run_times": {"this_property": ["r²SCAN single point with band energies, 13 runs (18 atoms, 162 k-points): from 13 s (bands at 70 k-points) to 40 s (bands at 320 k-points) on 16 vCPUs (AMD EPYC), summing to 5.8 min.", "BoltzTraP2, band interpolation and Boltzmann transport, 5 runs (18 atoms, 9 bands): from 2 s (70 irreducible k-points) to 34 s (2,520 irreducible k-points) on 4 vCPUs (Intel Xeon), summing to 48 s.", "Together these used 95 vCPU-minutes."]}}